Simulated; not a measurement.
{"title": "First ligand exchange, on α-cristobalite SiO₂(101) with 4.9 single silanols per nm²: PCl₃ binds at O–H and loses Cl as HCl", "sort": "first ligand exchange", "process": "Steps of this sort occur in a precursor's half-cycle of atomic layer deposition. These molecules and this surface are one of many combinations that were calculated for comparison, and need not be a working process.", "equation": "O–H* + PCl₃ → O–PCl₂* + HCl", "notation": "A star marks what is bound to the surface.", "surface": "α-cristobalite SiO₂(101) with 4.9 single silanols per nm²", "molecules": ["PCl₃, phosphorus trichloride", "HCl, hydrogen chloride"], "series": [{"series": "on several surfaces: PCl₃ binds at X–H and loses Cl as HCl", "what_changes": "the surface", "here": "α-cristobalite SiO₂(101) with 4.9 single silanols per nm²"}, {"series": "on α-cristobalite SiO₂(101) with 4.9 single silanols per nm²: MCl₃ binds at O–H and loses Cl as HCl", "what_changes": "the central atom M", "here": "P"}, {"series": "on α-cristobalite SiO₂(101) with 4.9 single silanols per nm²: PL₃ binds at O–H and loses L as HL", "what_changes": "the ligand L", "here": "Cl"}, {"series": "on α-cristobalite SiO₂(101) with 4.9 single silanols per nm²: a precursor of P binds at O–H and loses Cl as HCl", "what_changes": "the rest of the precursor", "here": "PCl₃"}], "method": {"slab": "The slab was cut from the bulk crystal, with two sheets of tetrahedra. Its lowest layers are held at the bulk's places, and their cut bonds are capped with H. Its top was annealed with the learned potential PET-MAD-S 1.6, and r²SCAN+rVV10 then chose among several forms. The cell has r²SCAN+rVV10's own lattice constants. For this record DFT relaxed all but the 40 held atoms of the slab's 112 (Si₃₂H₁₆O₆₄), in a periodic cell of 12.86 by 12.86 Å at 99° (1.63 nm²) that is 25 Å high. Any DFT that went into making the slab beforehand, as for its lattice constants, was done in our DFT code, another plane-wave PAW code.", "dft": "Plane-wave PAW DFT in VASP 6.6.1, with a cutoff of 500 eV, the Γ point alone, Gaussian smearing of 0.01 eV and a dipole correction. Each gas is one molecule in a box, at the same cutoff. The PAW datasets are VASP's Cl_h, H_GW, O_GW_new, P_h and Si, whose projectors are applied in real space on slabs. Structures were converged on r²SCAN+rVV10's own forces, to 0.03 eV/Å unless a doubt says otherwise, by our optimiser, in which a learned potential only chooses the next point. Each energy is then a single point from a fresh start, with its total moment held at a whole number. Where a closed shell on a slab had orbitals that polarise easily, or a narrow gap, a start with opposed moments was tried too, and a triplet if that won, if the gap was narrow or, in r²SCAN+rVV10, if one atom had filled and empty levels close together. A molecule with a small gap was tried at other total moments. Other methods began from r²SCAN+rVV10's moments, and on a slab kept an open shell's total. The lowest state is given, and that search can miss a lower one. The values in HSE06-D3(BJ), rev-vdW-DF2 and RPBE are such single points on r²SCAN+rVV10's structures, and not those methods' own minima or saddles. RPBE has no dispersion term, so can put a state that dispersion binds, as it does a large adsorbed molecule, far too high. Short launches in RPBE start each run, seed its spins, and print the charges of r²SCAN+rVV10's orbitals, which they then hold still. Their energies and forces, of which VASP can warn, aren't used.", "search": "Paths were searched with the potential PET-MAD (PET-MAD-S 1.6, learned from r²SCAN without spin), with D3(BJ) added. From 8 choices of reacting atoms it relaxed 224 poses with the bonds half made, tried to climb from 38 of them to saddles, and drove the bonds from 20 other starts, and found 25 paths, repeats included. The choices were of these sorts: at an OH bonded to one Si, with that group's own hydrogen; at an OH bonded to one Si, whose proton is passed on by an OH bonded to one Si. A second learned potential made 180 further searches for saddles and relaxed 200 poses of the adsorbed gas. The path that is given began as the second potential's proposal. 10 of the lowest paths were then tried in DFT. The record gives one that runs downhill from the gas if there is one, and otherwise the lowest, preferring those without side reactions. Each saddle has a negative curvature in DFT, and was followed down on both sides. A lower path, or another reaction altogether, may exist. Any barrier between the gas and the path's start wasn't searched for in DFT.", "clusters": "A value “on a cluster” is the slab's in HSE06-D3(BJ), plus the named method's less HSE06-D3(BJ)'s on H8Cl3O2PSi2, which is cut from each structure around the reacting atoms, with H on its 6 cut bonds. A gas is its own cluster. Those runs are PySCF's, all-electron and scalar-relativistic (X2C), with density fitting and no counterpoise correction. The functionals are in x2c-TZVPPall with added diffuse functions, and the VV10 and rVV10 terms are evaluated on densities that were converged without them. CCSD(T) is on restricted Hartree–Fock orbitals in x2c-TZVPPall, with a frozen core, and without the empty natural orbitals that MP2 and HSE06 hardly fill. MP2 adds those orbitals and the step to x2c-QZVPPall with diffuse functions, without extrapolating. Whatever the cluster leaves out, such as most of a molecule's binding by dispersion, stays the hybrid's. As a test of the cut, the change from r²SCAN+rVV10 to HSE06-D3(BJ) in the barrier differs by 0.03 eV between cluster and slab, or 2% of that value. In six other cases, ωB97M-V's values on a cluster lay a mean 0.07 eV (6%) from its values on the whole slab in our DFT code, mostly binding more, and 0.19 eV (25%) for one adsorption.", "zero_point_terms": "They are harmonic, from the vibrations of 10 atoms at and around the reacting bonds, with all the others held. Each is for r²SCAN+rVV10's own states, and needn't suit a method whose value is between others. DFT's are from central differences of 0.03 Å, which soften the turning of an X–H, so that a free H₂'s or HF's reads up to about 200i cm⁻¹. "}, "known_errors": ["This sort of step missed our check against measurements. Against 4 measured apparent activation energies, of silanes with silica's OH and of water with Al–CH₃, with zero-point terms added, r²SCAN+rVV10 was off by 0.27 eV on average (31% of their mean size), and too low in 2. On the same structures the error was 0.26 eV (30%) in HSE06-D3(BJ), 0.28 eV (33%) in rev-vdW-DF2, 0.48 eV (56%) in RPBE. Of 5 differences over 0.3 eV between those cases, r²SCAN+rVV10 had the right sign in 3, and was off by 0.45 eV (55%) on average. One reference was measured in supercritical CO₂, and one is our slope through two measured rates. No barrier of a metal precursor, or on a nitride, was checked. As a rough test of energies, one molecule's ligand exchanges in r²SCAN+rVV10 released this share of a whole cycle's measured heat, which includes the film's condensation: 72% for Al₂O₃. These checks, and any counts of repeated searches, are from calculations in our DFT code, another code. On our DFT code's structures for 81 cases, VASP's barriers and energies differed from that code's by a mean 0.016 eV in r²SCAN+rVV10 (1.4% of their mean size), by 0.009 eV or less in HSE06-D3(BJ) and RPBE (under 1%), and by 0.031 eV in rev-vdW-DF2 (3%). In the 38 quickest of 64 cases that were repeated whole, r²SCAN+rVV10's values differed by a median 0.013 eV (1%). But three of those searches ended with another path or site, and had values up to fourfold, or 1.5 eV, apart.", "In 97 random steps of this kind, searched with one potential, a second search with twice the tries found a path more than 0.1 eV lower, or one with no barrier, in 16, where barriers averaged 0.9 eV. Three slower ones hadn't ended, and neither search can find a mechanism that wasn't among its routes.", "In our DFT code, a finer k-mesh moved barriers and reaction energies by under 0.01 eV on average (under 1%), and by 0.17 eV at most.", "Energies are electronic ones, extrapolated to no smearing, with no zero-point, thermal or entropy terms and no spin–orbit coupling. They hold for this slab and coverage, and the slab's size wasn't varied for this case."], "reacting_bonds": {"site_and_mechanism": "at an OH bonded to one Si, whose proton is passed on by an OH bonded to one Si", "bonds_to_form": ["H109–Cl114", "P113–O98", "H102–O105"], "bonds_to_break": ["O105–H109", "P113–Cl114", "O98–H102"]}, "outcome": "Two saddles were found on the path.", "values": [{"quantity": "barrier", "definition": "The energy of saddle 2 less that of the adsorbed complex. It's the path's largest rise from a minimum to a later saddle. The path itself starts 0.31 eV above the latter, and no barrier between those two was calculated. In CCSD(T) on a cluster and ωB97M-V on a cluster, another of the path's saddles or minima gives a larger value, which is the one given.", "eV": {"r²SCAN+rVV10": 1.19, "CCSD(T) on a cluster": 1.38, "HSE06-D3(BJ)": 1.24, "rev-vdW-DF2": 1.16, "RPBE": 1.37, "ωB97M-V on a cluster": 1.24}, "agreement": "The slab's 3 methods with dispersion span 0.08 eV, or 7% of r²SCAN+rVV10's value.", "zero_point_term_to_add_eV": {"r²SCAN+rVV10": 0.0}}, {"quantity": "saddle's energy from the gas", "definition": "The energy of saddle 2 less that of the reactants apart. It's negative where the saddle lies below the gas's level. In CCSD(T) on a cluster and ωB97M-V on a cluster, another of the path's saddles or minima gives a larger value, which is the one given.", "eV": {"r²SCAN+rVV10": 0.73, "CCSD(T) on a cluster": 0.86, "HSE06-D3(BJ)": 0.7, "rev-vdW-DF2": 0.73, "RPBE": 1.57, "ωB97M-V on a cluster": 0.71}, "agreement": "The slab's 3 methods with dispersion agree on the sign, and span 0.03 eV, or 4% of r²SCAN+rVV10's value. RPBE, without dispersion, has the same sign as r²SCAN+rVV10.", "zero_point_term_to_add_eV": {"r²SCAN+rVV10": 0.01}}, {"quantity": "reverse barrier", "definition": "The energy of saddle 2 less that of the path's end. It's the largest such rise on the way back from the path's end. In CCSD(T) on a cluster and ωB97M-V on a cluster, another of the path's saddles or minima gives a larger value, which is the one given.", "eV": {"r²SCAN+rVV10": 1.38, "CCSD(T) on a cluster": 1.64, "HSE06-D3(BJ)": 1.47, "rev-vdW-DF2": 1.26, "RPBE": 1.55, "ωB97M-V on a cluster": 1.47}, "agreement": "The slab's 3 methods with dispersion span 0.21 eV, or 15% of r²SCAN+rVV10's value.", "zero_point_term_to_add_eV": {"r²SCAN+rVV10": 0.07}}, {"quantity": "largest rise", "definition": "Each method's own largest rise from one state to a later one, between the reactants and the products, among the states that it calculated. In r²SCAN+rVV10 it's from the adsorbed complex to saddle 2.", "eV": {"r²SCAN+rVV10": 1.19, "CCSD(T) on a cluster": 1.38, "HSE06-D3(BJ)": 1.24, "rev-vdW-DF2": 1.16, "RPBE": 1.57, "ωB97M-V on a cluster": 1.24}, "agreement": "The slab's 3 methods with dispersion span 0.08 eV, or 7% of r²SCAN+rVV10's value.", "zero_point_term_to_add_eV": {"r²SCAN+rVV10": 0.0}}, {"quantity": "adsorption energy", "definition": "The energy of the adsorbed complex less that of the reactants apart. It's negative where the gas binds, before it reacts. Places near the reacting sites were searched, and DFT also began from the lowest pose of a separate search over the whole face.", "eV": {"r²SCAN+rVV10": -0.46, "CCSD(T) on a cluster": -0.52, "HSE06-D3(BJ)": -0.54, "rev-vdW-DF2": -0.43, "RPBE": 0.2, "ωB97M-V on a cluster": -0.53}, "agreement": "The slab's 3 methods with dispersion agree on the sign, and span 0.11 eV, or 24% of r²SCAN+rVV10's value. RPBE, without dispersion, has the opposite sign to r²SCAN+rVV10.", "zero_point_term_to_add_eV": {"r²SCAN+rVV10": 0.01}}, {"quantity": "reaction energy", "definition": "The energy of the products apart less that of the reactants apart. It's negative where the step releases energy. The surface after was relaxed from this path's end, and may not be in its lowest form.", "eV": {"r²SCAN+rVV10": -0.09, "CCSD(T) on a cluster": -0.32, "HSE06-D3(BJ)": -0.22, "rev-vdW-DF2": 0.0, "RPBE": 0.2, "ωB97M-V on a cluster": -0.28}, "agreement": "The slab's 3 methods with dispersion span 0.22 eV. RPBE, without dispersion, has the opposite sign to r²SCAN+rVV10.", "zero_point_term_to_add_eV": {"r²SCAN+rVV10": -0.12}}, {"quantity": "reaction energy to the lowest product found", "definition": "The same equation's energy, to the lowest product of a separate search over sites and conformers, which a learned potential proposed and DFT relaxed. No path to that product was calculated. This case's series take this value. Its route or site, before it relaxed: at an OH bonded to one Si, whose proton is passed on by an OH bonded to one Si. In it O98 is bonded to P113 and Si74; H102 is bonded to O105; O105 is bonded to H102 and Si81; P113 is bonded to O98, Cl116 and Cl114.", "eV": {"r²SCAN+rVV10": -0.32, "HSE06-D3(BJ)": -0.41, "rev-vdW-DF2": -0.25, "RPBE": 0.09}, "agreement": "The slab's 3 methods with dispersion agree on the sign, and span 0.16 eV, or 50% of r²SCAN+rVV10's value. RPBE, without dispersion, has the opposite sign to r²SCAN+rVV10."}, {"quantity": "reaction energy before anything leaves", "definition": "The energy of the path's end less that of the reactants apart.", "eV": {"r²SCAN+rVV10": -0.65, "CCSD(T) on a cluster": -0.78, "HSE06-D3(BJ)": -0.77, "rev-vdW-DF2": -0.54, "RPBE": 0.01, "ωB97M-V on a cluster": -0.76}, "agreement": "The slab's 3 methods with dispersion agree on the sign, and span 0.23 eV, or 35% of r²SCAN+rVV10's value.", "zero_point_term_to_add_eV": {"r²SCAN+rVV10": -0.06}}, {"quantity": "desorption energy of what leaves", "definition": "The energy of the products apart less that of the path's end. It includes the surface's relaxation afterwards, and no barrier to it was searched for.", "eV": {"r²SCAN+rVV10": 0.56, "CCSD(T) on a cluster": 0.47, "HSE06-D3(BJ)": 0.55, "rev-vdW-DF2": 0.53, "RPBE": 0.18, "ωB97M-V on a cluster": 0.48}, "agreement": "The slab's 3 methods with dispersion agree on the sign, and span 0.03 eV, or 5% of r²SCAN+rVV10's value. RPBE, without dispersion, has the same sign as r²SCAN+rVV10.", "zero_point_term_to_add_eV": {"r²SCAN+rVV10": -0.06}}], "rate_constants": {"about": "log₁₀ of rates in s⁻¹ over one saddle at one site, by harmonic transition-state theory. Each takes its method's energies, and r²SCAN+rVV10's quantum vibrations of the atoms that the zero-point terms cover, with those under 50 cm⁻¹ raised to that. The spread is that of the methods with dispersion. It isn't the whole error, since tunnelling, other paths, anharmonic motion and the other atoms' entropy are left out. None is given where a barrier is too low for the theory, or from a molecule that the method binds by under 3kT. They haven't been checked against measurements, and aren't rates of growth or etching.", "tables": [{"of": "From the gas over saddle 2. It's for a free site and an ideal gas at 1 Torr, and holds while adsorbed molecules mostly desorb again. None is given where they would mostly fill the site. In CCSD(T) on a cluster and ωB97M-V on a cluster another saddle or minimum gives a larger rise, so there the step is probably slower.", "rates": [{"celsius": 100, "log10_per_second": {"r²SCAN+rVV10": -10.4, "CCSD(T) on a cluster": -10.9, "HSE06-D3(BJ)": -10.0, "rev-vdW-DF2": -10.3, "RPBE": -21.7, "ωB97M-V on a cluster": -9.3}, "spread_in_decades": 1.6}, {"celsius": 200, "log10_per_second": {"r²SCAN+rVV10": -8.2, "CCSD(T) on a cluster": -8.6, "HSE06-D3(BJ)": -7.9, "rev-vdW-DF2": -8.2, "RPBE": -17.1, "ωB97M-V on a cluster": -7.3}, "spread_in_decades": 1.3}, {"celsius": 300, "log10_per_second": {"r²SCAN+rVV10": -6.8, "CCSD(T) on a cluster": -7.1, "HSE06-D3(BJ)": -6.5, "rev-vdW-DF2": -6.7, "RPBE": -14.1, "ωB97M-V on a cluster": -6.0}, "spread_in_decades": 1.1}, {"celsius": 400, "log10_per_second": {"r²SCAN+rVV10": -5.7, "CCSD(T) on a cluster": -6.0, "HSE06-D3(BJ)": -5.5, "rev-vdW-DF2": -5.7, "RPBE": -12.0, "ωB97M-V on a cluster": -5.1}, "spread_in_decades": 0.9}]}, {"of": "From the adsorbed complex over saddle 2. The molecule can desorb instead, so this doesn't rank gases by how readily they react. In CCSD(T) on a cluster and ωB97M-V on a cluster another saddle or minimum gives a larger rise, so there the step is probably slower.", "rates": [{"celsius": 100, "log10_per_second": {"r²SCAN+rVV10": -5.0, "CCSD(T) on a cluster": -6.2, "HSE06-D3(BJ)": -5.6, "rev-vdW-DF2": -4.5, "RPBE": null, "ωB97M-V on a cluster": -4.7}, "spread_in_decades": 1.7}, {"celsius": 200, "log10_per_second": {"r²SCAN+rVV10": -1.6, "CCSD(T) on a cluster": -2.7, "HSE06-D3(BJ)": -2.1, "rev-vdW-DF2": -1.3, "RPBE": null, "ωB97M-V on a cluster": -1.4}, "spread_in_decades": 1.4}, {"celsius": 300, "log10_per_second": {"r²SCAN+rVV10": 0.5, "CCSD(T) on a cluster": -0.3, "HSE06-D3(BJ)": 0.1, "rev-vdW-DF2": 0.8, "RPBE": null, "ωB97M-V on a cluster": 0.7}, "spread_in_decades": 1.1}, {"celsius": 400, "log10_per_second": {"r²SCAN+rVV10": 2.0, "CCSD(T) on a cluster": 1.3, "HSE06-D3(BJ)": 1.7, "rev-vdW-DF2": 2.3, "RPBE": null, "ωB97M-V on a cluster": 2.2}, "spread_in_decades": 1.0}]}, {"of": "Backwards from the path's end over saddle 2. The molecule can desorb instead, so this doesn't rank gases by how readily they react. In CCSD(T) on a cluster and ωB97M-V on a cluster another saddle or minimum gives a larger rise, so there the step is probably slower.", "rates": [{"celsius": 100, "log10_per_second": {"r²SCAN+rVV10": -8.0, "CCSD(T) on a cluster": -10.2, "HSE06-D3(BJ)": -9.1, "rev-vdW-DF2": -6.3, "RPBE": -10.3, "ωB97M-V on a cluster": -8.2}, "spread_in_decades": 3.9}, {"celsius": 200, "log10_per_second": {"r²SCAN+rVV10": -3.9, "CCSD(T) on a cluster": -5.7, "HSE06-D3(BJ)": -4.8, "rev-vdW-DF2": -2.6, "RPBE": -5.7, "ωB97M-V on a cluster": -4.1}, "spread_in_decades": 3.1}, {"celsius": 300, "log10_per_second": {"r²SCAN+rVV10": -1.2, "CCSD(T) on a cluster": -2.7, "HSE06-D3(BJ)": -2.0, "rev-vdW-DF2": -0.2, "RPBE": null, "ωB97M-V on a cluster": -1.4}, "spread_in_decades": 2.5}, {"celsius": 400, "log10_per_second": {"r²SCAN+rVV10": 0.7, "CCSD(T) on a cluster": -0.6, "HSE06-D3(BJ)": 0.0, "rev-vdW-DF2": 1.6, "RPBE": null, "ωB97M-V on a cluster": 0.5}, "spread_in_decades": 2.2}]}]}, "notes": ["Where two minima follow each other on the path, the saddle between them wasn't located. They can differ in conformation or in bonding.", "HSE06-D3(BJ)'s exact exchange is on VASP's coarser grid (PRECFOCK = Fast). "], "states": {"about": "All of these are r²SCAN+rVV10's, unless a key names another method. An atom's number is its place in the cell, and a bonded neighbour is any atom within about 1.3 times the sum of the covalent radii, which at a saddle can be a mere contact. Energies count from the surface before the step, with any arriving gas far away. An imaginary wavenumber is from DFT's curvature along a direction that the optimiser's model gave, so its size is roughly a lower limit. Stiff vibrations are the harmonic ones above 1300 cm⁻¹, of the atoms around the reacting bonds alone. A slab's gap and edges are those of the whole thin slab at its k-points, surface states and underside included, so they aren't the material's own. Where a molecule has no bound empty level, its LUMO is a state of its box. The dipole is the whole cell's, and is positive where its positive end is on top. Bader's charges are from VASP's smooth valence density, in basins that critic2 found, and in tests lay up to 0.23 e from those of our DFT code (about 6% of Si's, and 10% of H's). ", "in_order": [{"state": "the surface before the step", "is": "a minimum", "lengths_Å": {"H102–O105": 2.31, "O105–H109": 0.96, "O98–H102": 0.97}, "stiff_vibrations_per_cm": [3705, 3773], "bonded_neighbours_Å": {"O98": "H102 0.97, Si74 1.63", "H102": "O98 0.97", "O105": "H109 0.96, Si81 1.63", "H109": "O105 0.96"}, "bader_charges_e": {"O98": -1.49, "H102": 0.69, "O105": -1.47, "H109": 0.68}, "gap_eV": {"r²SCAN+rVV10": 6.71, "HSE06-D3(BJ)": 7.75}, "band_edges_from_the_vacuum_eV": {"r²SCAN+rVV10": {"highest_filled": -8.31, "lowest_empty": -1.59}, "HSE06-D3(BJ)": {"highest_filled": -9.19, "lowest_empty": -1.44}}, "dipole_e_Å": -0.1}, {"state": "the arriving gas", "is": "a molecule of PCl₃", "lengths_Å": {"P113–Cl114": 2.05}, "bonded_neighbours_Å": {"P113": "Cl115 2.05, Cl114 2.05, Cl116 2.05", "Cl114": "P113 2.05"}, "bader_charges_e": {"P113": 1.62, "Cl114": -0.54}, "homo_lumo_gap_eV": {"r²SCAN+rVV10": 5.23, "HSE06-D3(BJ)": 6.04}}, {"state": "the adsorbed complex", "is": "a minimum off the path, the lowest that was found with the gas whole, which may lie at another site", "energy_eV": -0.46, "lengths_Å": {"P113–Cl114": 2.09, "Cl114–H112": 2.39, "P113–Si73": 3.67}, "stiff_vibrations_per_cm": [3701, 3797], "bonded_neighbours_Å": {"Si73": "O68 1.61, O71 1.61, O49 1.62, O97 1.63", "H112": "O108 0.97", "P113": "Cl116 2.05, Cl115 2.05, Cl114 2.09", "Cl114": "P113 2.09"}, "bader_charges_e": {"Si73": 3.25, "H112": 0.65, "P113": 1.62, "Cl114": -0.53, "sum over the atoms from the gas": 0.02}, "gap_eV": {"r²SCAN+rVV10": 5.07, "HSE06-D3(BJ)": 5.95}, "dipole_e_Å": -0.08}, {"state": "the path's start", "is": "a minimum", "energy_eV": -0.15, "lengths_Å": {"H109–Cl114": 2.65, "P113–O98": 3.22, "H102–O105": 3.65, "O105–H109": 0.96, "P113–Cl114": 2.1, "O98–H102": 0.96}}, {"state": "saddle 1", "is": "a saddle", "energy_eV": 0.72, "lengths_Å": {"H109–Cl114": 1.98, "P113–O98": 1.99, "H102–O105": 3.28, "O105–H109": 1.0, "P113–Cl114": 3.39, "O98–H102": 0.98}, "angles_deg": {"O105–H109–Cl114": 164, "P113–Cl114–H109": 55, "Cl114–P113–O98": 143, "H102–O98–P113": 112, "H109–O105–H102": 132, "O98–H102–O105": 84}, "stiff_vibrations_per_cm": [3068, 3591], "bonded_neighbours_Å": {"O98": "H102 0.98, Si74 1.72, P113 1.99", "H102": "O98 0.98", "O105": "H109 1.00, Si81 1.61", "H109": "O105 1.00", "P113": "O98 1.99, Cl116 2.03, Cl115 2.03", "Cl114": "none"}, "bader_charges_e": {"O98": -1.43, "H102": 0.71, "O105": -1.5, "H109": 0.68, "P113": 1.74, "Cl114": -0.73}, "gap_eV": {"r²SCAN+rVV10": 3.06, "HSE06-D3(BJ)": 3.99}, "dipole_e_Å": -0.18}, {"state": "intermediate 1", "is": "a minimum", "energy_eV": 0.71, "lengths_Å": {"H109–Cl114": 1.97, "P113–O98": 1.88, "H102–O105": 3.26, "O105–H109": 1.0, "P113–Cl114": 3.87, "O98–H102": 0.98}}, {"state": "intermediate 2", "is": "a minimum", "energy_eV": 0.72, "lengths_Å": {"H109–Cl114": 1.94, "P113–O98": 1.86, "H102–O105": 2.39, "O105–H109": 1.01, "P113–Cl114": 3.94, "O98–H102": 0.99}}, {"state": "saddle 2", "is": "a saddle", "energy_eV": 0.73, "lengths_Å": {"H109–Cl114": 1.94, "P113–O98": 1.85, "H102–O105": 2.14, "O105–H109": 1.01, "P113–Cl114": 4.04, "O98–H102": 0.99}, "angles_deg": {"O105–H109–Cl114": 174, "P113–Cl114–H109": 50, "Cl114–P113–O98": 112, "H102–O98–P113": 104, "H109–O105–H102": 137, "O98–H102–O105": 133}, "stiff_vibrations_per_cm": [2899, 3329], "bonded_neighbours_Å": {"O98": "H102 0.99, Si74 1.76, P113 1.85", "H102": "O98 0.99", "O105": "H109 1.01, Si81 1.61", "H109": "O105 1.01", "P113": "O98 1.85, Cl116 2.02, Cl115 2.03", "Cl114": "none"}, "bader_charges_e": {"O98": -1.48, "H102": 0.73, "O105": -1.5, "H109": 0.66, "P113": 1.82, "Cl114": -0.74}, "gap_eV": {"r²SCAN+rVV10": 3.23, "HSE06-D3(BJ)": 4.22}, "dipole_e_Å": -0.35}, {"state": "the path's end", "is": "a minimum", "energy_eV": -0.65, "lengths_Å": {"H109–Cl114": 1.34, "P113–O98": 1.6, "H102–O105": 0.97, "O105–H109": 1.61, "P113–Cl114": 5.85, "O98–H102": 2.92}, "stiff_vibrations_per_cm": [2149, 3670], "bonded_neighbours_Å": {"O98": "P113 1.60, Si74 1.66", "H102": "O105 0.97", "O105": "H102 0.97, Si81 1.64", "H109": "Cl114 1.34", "P113": "O98 1.60, Cl116 2.08, Cl115 2.08", "Cl114": "H109 1.34"}, "bader_charges_e": {"O98": -1.57, "H102": 0.68, "O105": -1.46, "H109": 0.45, "P113": 1.86, "Cl114": -0.47}, "gap_eV": {"r²SCAN+rVV10": 5.15, "HSE06-D3(BJ)": 6.05}, "dipole_e_Å": -0.17}, {"state": "the surface after the step", "is": "a minimum", "lengths_Å": {"P113–O98": 1.6, "H102–O105": 0.96, "O98–H102": 2.96}, "stiff_vibrations_per_cm": [3776], "bonded_neighbours_Å": {"O98": "P113 1.60, Si74 1.66", "H102": "O105 0.96", "O105": "H102 0.96, Si81 1.61", "P113": "O98 1.60, Cl116 2.07, Cl115 2.09"}, "bader_charges_e": {"O98": -1.57, "H102": 0.67, "O105": -1.47, "P113": 1.86}, "gap_eV": {"r²SCAN+rVV10": 5.16, "HSE06-D3(BJ)": 6.05}, "band_edges_from_the_vacuum_eV": {"r²SCAN+rVV10": {"highest_filled": -7.38, "lowest_empty": -2.22}, "HSE06-D3(BJ)": {"highest_filled": -7.94, "lowest_empty": -1.89}}, "dipole_e_Å": 0.02}, {"state": "the leaving gas", "is": "a molecule of HCl", "lengths_Å": {"H109–Cl114": 1.28}, "stiff_vibrations_per_cm": [2972], "bonded_neighbours_Å": {"H109": "Cl114 1.28", "Cl114": "H109 1.28"}, "bader_charges_e": {"H109": 0.28, "Cl114": -0.28}, "homo_lumo_gap_eV": {"r²SCAN+rVV10": 7.8, "HSE06-D3(BJ)": 8.31}}]}, "structures": {"about": "Positions in Å of the reacting groups and the atoms that hold them, with the vacuum along +z. The slab is periodic in its plane, so two bonded atoms may be printed a cell apart. The minima and saddles are r²SCAN+rVV10's.", "the path's start": "Si74 1.24 10.58 12.35; Si81 5.12 12.24 12.82; O98 1.27 11.19 13.85; H102 1.26 12.14 14.01; O105 4.87 11.68 14.31; H109 5.57 11.21 14.77; P113 3.25 9.47 15.72; Cl114 5.11 9.43 16.68; Cl115 2.53 7.61 16.26; Cl116 2.24 10.66 17.07", "saddle 1": "Si74 1.33 10.51 12.28; Si81 5.15 12.32 12.83; O98 1.62 11.04 13.89; H102 1.56 11.99 14.12; O105 4.83 11.78 14.31; H109 5.43 11.13 14.77; P113 2.88 10.06 15.08; Cl114 6.17 9.58 15.76; Cl115 1.52 8.66 15.64; Cl116 2.66 11.41 16.57", "saddle 2": "Si74 1.33 10.53 12.23; Si81 5.08 12.28 12.82; O98 1.83 11.13 13.82; H102 2.57 11.79 13.78; O105 4.65 11.66 14.25; H109 5.26 11.03 14.74; P113 2.29 9.99 15.20; Cl114 6.30 9.66 15.65; Cl115 0.45 9.15 15.29; Cl116 2.19 11.41 16.63", "the path's end": "Si74 1.25 10.53 12.28; Si81 5.14 12.26 12.79; O98 1.35 11.16 13.81; H102 4.10 11.60 14.70; O105 4.98 11.65 14.30; H109 5.94 10.70 15.18; P113 0.85 10.60 15.22; Cl114 6.60 9.89 16.03; Cl115 -0.46 12.13 15.76; Cl116 2.49 11.15 16.37"}, "run_times": ["search for the step's paths with the learned potential PET-MAD and D3(BJ) (116 atoms): 5,044 s on 16 vCPUs (AMD EPYC).", "first guesses at the step's saddles with the learned potential PET-MAD and D3(BJ) (116 atoms): 459 s on 16 vCPUs (AMD EPYC).", "searches for saddles and their ends with a learned potential, and not DFT, 3 runs (116 atoms): 55 to 382 s each on one shared H100.", "relaxations with a learned potential, and not DFT, 2 runs (114 to 116 atoms): 34 to 52 s each on one shared H100.", "checks of the proposed structures with the learned potential PET-MAD and D3(BJ), 2 runs (116 atoms): 67 to 463 s each on 8 vCPUs (AMD EPYC).", "search for the lowest product with the learned potential PET-MAD and D3(BJ) (116 atoms): 543 s on 16 vCPUs (AMD EPYC).", "single points of a molecule or a capped cluster in HSE06-D3(BJ), ωB97M-V, r²SCAN+rVV10, in a triple-zeta basis, in PySCF, 8 runs (2 to 16 atoms): 11 to 182 s each on 8 vCPUs (AMD EPYC, Intel Xeon).", "CCSD(T) of a molecule or a capped cluster in a triple-zeta basis, with MP2 in a quadruple-zeta one, in PySCF, 3 runs (2 to 12 atoms): 8 to 43 s each on 8 vCPUs (AMD EPYC).", "CCSD(T) of a molecule or a capped cluster in a triple-zeta basis, with MP2 in a quadruple-zeta one, in PySCF, 5 runs (14 to 16 atoms): 345 to 644 s each on 16 vCPUs (AMD EPYC, Intel Xeon)."]}